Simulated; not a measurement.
{"property": "adsorption energy", "adsorbate": "SiMe3(NC4H8)", "adsorbate_name": "trimethyl(pyrrolidino)silane", "adsorbate_formula": "C7H17NSi", "surface": "bare α-MoO₃(010)", "series": ["Adsorption of trimethylsilyl compounds, Me3SiX, on bare α-MoO₃(010), changing the group X", "Adsorption of SiMe3(NC4H8) on bare oxides, changing the oxide"], "definition": "The energy of the slab with one adsorbate, less those of the relaxed clean slab and the free adsorbate, so that a negative one means binding. It has no zero-point, thermal or spin–orbit term.", "method": "Plane-wave PAW DFT, with a dipole correction and Gaussian smearing of 0.01 eV, extrapolated to none. r²SCAN+rVV10 relaxed the slabs at a cutoff of 570 eV with a shifted 2×2 mesh. rev-vdW-DF2, RPBE-D3 and HSE06-D3 are self-consistent single points on those structures, at 510 eV. D3 is the dftd3 library's, with zero damping for RPBE and Becke–Johnson damping for HSE06. The free adsorbate is in a box, at Γ, relaxed from a conformer that the learned potential OrbMol chose. The DFT code's cutoffs are the middle of a smooth edge, and its single points have its search for lower electronic states. Its runs with the adsorbate are spin-polarised, with a free moment. This state may have a partly filled band, so it and the clean slab also had single points with a shifted 4×4 mesh. Those move its energy in r²SCAN+rVV10 only by 0.04 eV (5% of the first value), and the first mesh's values are kept.", "slab": "The slab was cut from the bulk crystal, with one double layer of octahedra, of which the lower Mo and two in three of their O are held. Its cell has 54 O and 18 Mo, and one adsorbate on one side, which is 0.77 per nm².", "search": "The learned potential PET-MAD with D3 and another learned potential proposed poses from 240 starts and 48 further moves. DFT took a few steps in 12 trials, and went on to relax 6. The search was for the whole molecule, and didn't look for its reactions, whose products may lie much lower. Starts were put in contact, so a barrier may lie between the gas and a structure here.", "known_errors": "Against 25 measured energies of small molecules on bare MgO, TiO₂ and ZnO, r²SCAN+rVV10 passed our check. It missed them by 0.12 eV on average (20% of their mean), always binding too strongly, and changes between like cases by 0.08 eV (23%). The other methods' errors in the energies were 9% in rev-vdW-DF2, 17% in RPBE-D3, 24% in HSE06-D3 and 19% in ωB97M-V. None of those adsorbates had Si, so this case counts as unchecked. In 76 adsorptions of molecules on silicon and, less often, its oxide and nitride, mostly weak ones, the mean differences from our values corrected to CCSD(T) were 8% (0.05 eV) for r²SCAN+rVV10, 10% for rev-vdW-DF2, 12% for ωB97M-V, 15% for RPBE-D3 and 17% for HSE06-D3. In 70 random cases, two searches that were at least as thorough as this one differed by over 0.05 eV in five (by up to 1.2 eV, or about 50%), and in a sixth only one of them found a minimum with the molecule whole. So a lower structure is missed in a few per cent or more. In 25 cases, 1.3 to 2 times the area moved the energy by 0.02 eV on average (1%), and 0.19 at most. In 27 cases on nine crystalline faces, a slab half as thick again moved it by 0.01 eV on average (1%) and 0.08 at most, but on rutile TiO₂(110) the thickness moved it by up to 0.3 eV (12%).", "notes": ["The face's indices are those of the setting Pbnm. The slab is one sheet, which is too thin for a step that removes Mo.", "Relaxed again without the slab, the molecule ended 0.01 eV below its first form in r²SCAN+rVV10, and the energies count from that lower one, which needn't be the lower in the other functionals."], "doubts": ["Some of these results are doubtful; see the notes after them."], "adsorption_energy_eV": {"r²SCAN+rVV10": -0.92, "rev-vdW-DF2": -0.9, "RPBE-D3": -0.87, "HSE06-D3": -0.62}, "agreement": "The 4 functionals agree on the sign. They span 0.30 eV, or 33% of r²SCAN+rVV10's value.", "lower_product_from_another_start": {"about": "So in r²SCAN+rVV10 the whole adsorbate is at best metastable. The barrier to this wasn't calculated and may be high, and other products may lie lower.", "mesh": "This state may have a partly filled band, so it and the clean slab also had single points with a shifted 4×4 mesh. Those raise its energy in r²SCAN+rVV10 by 0.08 eV (3% of the first value), and give the values here.", "binding": "Its Si is bonded to 1 O of the surface. It has rearranged. Within the adsorbate 1 Si–C bond opened and 1 C–N bond formed.", "energy_from_the_same_zero_eV": {"r²SCAN+rVV10": -2.46, "rev-vdW-DF2": -2.48, "RPBE-D3": -2.06, "HSE06-D3": null}, "why_null": {"HSE06-D3": "It was run only on the first mesh, which is too coarse for this state."}, "the_same_on_the_first_mesh_which_is_too_coarse_eV": {"r²SCAN+rVV10": -2.54, "rev-vdW-DF2": -2.55, "RPBE-D3": -2.13, "HSE06-D3": -2.13}}, "log10_of_the_desorption_rate_per_s": {"about": "Only an estimate, which takes the binding energy for the barrier. Its prefactor of 1e16 per second is assumed, and could be off by two or three powers of ten. Each 0.1 eV of error in the energy is about another, and r²SCAN+rVV10 mostly binds too strongly, so the true rate is probably higher, and may lie outside the range. A reaction may come first.", "150 °C": {"r²SCAN+rVV10": 5, "range_over_the_functionals": [5, 9]}, "300 °C": {"r²SCAN+rVV10": 8, "range_over_the_functionals": [8, 11]}}, "in_r²SCAN+rVV10": {"geometry": {"about": "A bond here is a distance within 0.4 Å of the sum of two covalent radii, or 0.3 Å with H.", "binding": "No atom of it is within bonding distance of the surface, and it has no ordinary hydrogen bond.", "pair_that_comes_nearest_to_a_bond_ang": {"adsorbate H to surface O": 2.38}, "height_of_its_lowest_C_over_the_outermost_O_ang": 2.13, "its_most_changed_bonds_free_and_adsorbed_ang": {"Si–N": [[1.724, 1.778]], "C–N": [[1.47, 1.454], [1.464, 1.455]], "Si–C": [[1.868, 1.855], [1.869, 1.857], [1.877, 1.872]]}, "largest_move_in_the_slab_but_for_H_ang": {"O": 0.06}, "shortest_distance_to_its_periodic_images_ang": 5.29}, "parts_of_the_energy_eV": {"straining_the_slab": 0.07, "straining_the_adsorbate": 0.14, "between_its_periodic_images_without_the_slab": -0.01, "joining_the_two_in_those_shapes": -1.12}, "rVV10's_term_within_the_whole_eV": -0.44, "bader_charges_e": {"net_on_the_adsorbate's_atoms": 0.58}, "dipole_of_the_free_adsorbate_debye": 0.63, "shift_of_the_vacuum_level_on_adsorption_eV": -1.71, "moments_muB": {"free_adsorbate": 0.0, "clean_slab": 0.0, "slab_with_the_adsorbate": 0.0, "of_which_on_the_adsorbate_by_hirshfeld": -0.56, "largest_on_an_atom_of_the_slab": {"Mo": 0.06}}, "structure": {"about": "In Å, from the slab's nearest atom, with z along the outward normal.", "cell_ang": [[11.036, 0.0, 0.0], [0.0, 11.71, 0.0], [0.0, 0.0, 30.0]], "adsorbate": ["Si 3.50 -1.58 2.93", "C 5.14 -1.94 2.14", "H 5.96 -1.40 2.62", "H 5.35 -3.01 2.20", "H 5.14 -1.67 1.08", "C 3.57 -2.01 4.75", "H 4.38 -1.49 5.26", "H 2.63 -1.76 5.26", "H 3.73 -3.08 4.87", "C 2.04 -2.38 2.12", "H 1.92 -2.04 1.09", "H 2.16 -3.46 2.09", "H 1.11 -2.17 2.65", "C 3.53 2.52 2.96", "C 2.20 2.23 2.27", "C 1.91 0.79 2.70", "N 3.22 0.18 2.84", "C 4.26 1.18 2.82", "H 4.08 3.34 2.49", "H 3.38 2.76 4.01", "H 1.40 2.92 2.54", "H 2.32 2.27 1.19", "H 1.38 0.76 3.67", "H 1.29 0.24 1.99", "H 4.80 1.12 1.86", "H 5.00 0.99 3.61"], "nearest_atoms_of_the_slab": ["O 0.00 0.00 0.00", "O 3.66 0.02 -0.02", "O 3.70 3.92 -0.02", "O 3.70 -3.95 -0.02", "O -0.01 -3.91 0.00", "O 7.32 0.01 0.00", "O 0.00 3.90 0.00", "O 7.33 -3.90 0.00", "O 3.67 -2.00 -1.85", "O 3.66 1.91 -1.89", "O -0.01 -2.00 -1.87", "Mo 3.66 0.17 -1.69", "Mo 3.68 4.07 -1.69", "O 5.50 -0.11 -2.21", "Mo 3.67 -3.75 -1.68", "O 7.34 -2.00 -1.88", "O 1.83 3.79 -2.21", "Mo -0.01 -3.75 -1.67", "O 1.83 -0.11 -2.22", "O 1.83 -4.01 -2.21", "O 0.00 1.90 -1.88", "Mo -0.01 0.15 -1.67"]}}, "orbital_levels_from_the_vacuum_eV": {"about": "A thin slab's edges differ from a thick crystal's, and may be those of either face. An empty level within 1.2 eV of the vacuum is left out.", "r²SCAN+rVV10": {"clean_slab_over_the_whole_zone": {"highest_filled": -8.9, "lowest_empty": -6.58}, "free_adsorbate": {"highest_filled": -4.74}, "clean_slab_on_the_mesh": {"highest_filled": -9.01, "lowest_empty": -6.4}, "with_the_adsorbate_on_the_mesh": {"highest_filled": -4.88, "lowest_empty": -4.84, "shares_of_those_on_the_adsorbate": [0.41, 0.57]}}, "HSE06": {"clean_slab_over_the_whole_zone": {"highest_filled": -9.62, "lowest_empty": -6.35}, "free_adsorbate": {"highest_filled": -5.44}, "clean_slab_on_the_mesh": {"highest_filled": -9.74, "lowest_empty": -6.15}, "with_the_adsorbate_on_the_mesh": {"highest_filled": -4.93, "lowest_empty": -4.84, "shares_of_those_on_the_adsorbate": [0.45, 0.53]}}}, "notes_on_the_results": {"doubts": ["In HSE06, the DFT code gave the warning gap_may_close for the slab with the adsorbate.", "With the adsorbate the slab has little or no gap in r²SCAN+rVV10, so the energy may depend more than usual on the cell, the mesh and the functional.", "In the product from another start the highest filled level lies on the slab, and in HSE06 is 3.0 eV above that of the clean one, when both are counted from the vacuum on the slab's far side. That is close to the clean one's gap on the relaxations' mesh (3.6 eV), given that a transfer of charge also shifts the bands. So electrons have probably gone into the slab's conduction band. That energy may then depend more than usual on the coverage and the functional, and a self-trapped state, which could be lower, wasn't searched for."]}, "runs_below": "They are those on the slab with its adsorbate, and any that ran out of memory. The references' had like inputs, and are left out with their warnings. The first steps were stopped after six on purpose, which the DFT code can call a failure.", "run_times": ["run in the DFT code that needed more memory, 7 runs: 47 to 2,767 s each on 8 vCPUs (AMD EPYC, Intel Xeon).", "relaxations with a learned potential, and not DFT (98 atoms): 62 s on one shared H100.", "search for poses with the learned potential PET-MAD-S 1.6.0 and D3 (98 atoms): 1,565 s on 16 vCPUs (AMD EPYC).", "r²SCAN+rVV10 first steps from several poses in the DFT code, 4 runs (98 atoms): 516 to 900 s each on 8 vCPUs (AMD EPYC, Intel Xeon).", "r²SCAN+rVV10 relaxation, 8 runs (98 atoms): 340 to 1,261 s each on 8 vCPUs (AMD EPYC, Intel Xeon).", "r²SCAN+rVV10 single point, 6 runs (98 atoms): 394 to 1,956 s each on 16 vCPUs (AMD EPYC, Intel Xeon).", "rev-vdW-DF2 and RPBE single points (98 atoms): 416 s on 16 vCPUs (Intel Xeon).", "run in the DFT code that needed more memory, 2 runs: 1,130 to 3,547 s each on 16 vCPUs (AMD EPYC).", "HSE06 single point (98 atoms): 1,443 s on 32 vCPUs (AMD EPYC).", "rev-vdW-DF2 and RPBE single points (98 atoms): 282 s on 8 vCPUs (Intel Xeon).", "HSE06 single point (98 atoms): 977 s on 16 vCPUs (Intel Xeon).", "ωB97M-V single point (98 atoms): 3,872 s on 32 vCPUs (Intel Xeon).", "r²SCAN+rVV10 single point (98 atoms): 568 s on 32 vCPUs (Intel Xeon).", "rev-vdW-DF2 single point (98 atoms): 291 s on 16 vCPUs (Intel Xeon).", "RPBE single point (98 atoms): 364 s on 16 vCPUs (Intel Xeon)."]}